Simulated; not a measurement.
{"formula": "YMoN3", "space_group": "C2/c", "property": "Seebeck coefficient against doping and temperature", "of": {"carriers": "electrons"}, "method": {"name": "Boltzmann equation at a constant relaxation time, on HSE06's bands with spin–orbit coupling, as our own script fitted them to its levels and r²SCAN's", "program": "The DFT code and BoltzTraP2 26.3.1"}, "notes": ["BoltzTraP2 interpolated the bands from 289 k-points that symmetry leaves distinct, and misses further points near the edges by about 3 meV.", "Each mass is that of one parabolic band with as many electrons and the same conductivity or Seebeck coefficient.", "The values without an axis are for grains of all orientations side by side. In so low a symmetry the axes are the conductivity's principal ones, which are found anew at each doping and temperature.", "While one sign of carrier conducts, the coefficient depends on how the relaxation time changes with energy, and not on its length. The second set of values has scattering in proportion to the density of states, which in doped crystals missed measurements by more, nearly always falling short, and sometimes had the wrong sign.", "Doping only moves the Fermi level in the static crystal's bands, which is crude at 10²¹ per cm³. Phonon drag and polarons are left out, and whether the crystal can be so doped or so heated isn't calculated.", "The remaining notes are on the crystal's structure and ground state.", "The gap in r²SCAN is typically 20 to 30% too narrow, by our tests."], "caution": "Some of these results are doubtful; see the notes after them.", "structure": {"cell": {"a": 10.927, "b": 9.396, "c": 6.2, "beta": 110.74}, "sites": [["Y", "4e", 0, 0.0872, 0.25], ["Y", "4e", 0, 0.6981, 0.25], ["Mo", "8f", 0.2097, 0.4078, 0.2358], ["N", "8f", 0.1107, 0.1116, 0.6523], ["N", "8f", 0.1344, 0.2415, 0.1517], ["N", "8f", 0.1417, 0.4952, 0.4529]], "relaxed_in": "r²SCAN", "starting_structure": "a calculated one from the Materials Project"}, "values": {"net_doping_per_cm3": [1e+18, 1e+19, 1e+20, 1e+21], "seebeck_coefficient_microvolt_per_K": {"300 K": [-636, -439, -251, -99], "600 K": [-744, -546, -350, -166], "900 K": [-794, -595, -398, -205]}, "seebeck_coefficient_with_scattering_by_density_of_states_microvolt_per_K": {"300 K": [-541, -344, -156, -27], "600 K": [-660, -462, -267, -97], "900 K": [-731, -533, -336, -154]}, "seebeck_coefficient_by_axis_microvolt_per_K": {"best conducting": {"300 K": [-635, -438, -251, -103], "600 K": [-748, -550, -353, -171], "900 K": [-797, -599, -401, -209]}, "second": {"300 K": [-634, -437, -248, -91], "600 K": [-736, -537, -341, -156], "900 K": [-785, -586, -389, -196]}, "third": {"300 K": [-644, -447, -258, -105], "600 K": [-751, -553, -356, -172], "900 K": [-799, -601, -403, -210]}}, "conductivity_over_relaxation_time_1e18_per_ohm_m_s": {"300 K": [0.018, 0.18, 1.7, 13], "600 K": [0.011, 0.11, 1.1, 9.1], "900 K": [0.0081, 0.081, 0.8, 7.1]}, "conductivity_over_relaxation_time_by_axis_1e18_per_ohm_m_s": {"best conducting": {"300 K": [0.027, 0.27, 2.5, 19], "600 K": [0.017, 0.17, 1.6, 14], "900 K": [0.012, 0.12, 1.2, 11]}, "second": {"300 K": [0.019, 0.19, 1.8, 13], "600 K": [0.011, 0.11, 1.1, 8.9], "900 K": [0.0079, 0.078, 0.77, 6.8]}, "third": {"300 K": [0.0084, 0.084, 0.81, 6.0], "600 K": [0.0055, 0.055, 0.54, 4.5], "900 K": [0.0041, 0.041, 0.4, 3.6]}}, "fermi_level_above_the_conduction_band_bottom_eV": {"300 K": [-0.12, -0.06, 0.0, 0.09], "600 K": [-0.33, -0.21, -0.09, 0.05], "900 K": [-0.55, -0.37, -0.19, 0.0]}, "conductivity_mass_in_electron_masses": {"300 K": [1.5, 1.6, 1.6, 2.2], "600 K": [2.5, 2.5, 2.6, 3.1], "900 K": [3.5, 3.5, 3.5, 3.9]}, "seebeck_mass_in_electron_masses": {"300 K": [3.0, 3.0, 3.2, 3.6], "600 K": [3.5, 3.5, 3.5, 3.5], "900 K": [3.4, 3.4, 3.4, 3.3]}, "highest_power_factor_over_relaxation_time_1e10_W_per_m_K2_s": {"300 K": 15, "600 K": 25, "900 K": 30}, "doping_at_that_power_factor_per_cm3": {"300 K": 4e+20, "600 K": 9e+20, "900 K": 1e+21}, "seebeck_coefficient_at_that_power_factor_microvolt_per_K": {"300 K": -148, "600 K": -177, "900 K": -205}, "gap_of_these_bands_eV": 2.98}, "ground_state": {"method": "r²SCAN", "program": "dft", "energy_above_hull_meV_per_atom": 0, "magnetic_order": "none"}, "notes_on_the_results": {"notes": ["The bands are r²SCAN's, corrected by a fit to HSE06's own levels at 48 k-points. Near the edges the fit misses a point that is left out of it by about 9 meV, on average.", "The bands have a gap of 2.98 eV, against a gap of 2.32 eV in r²SCAN with spin–orbit coupling.", "Within 0.3 eV of their bottom, the conduction bands have minima at a point near k = (0.13, 0, −0.42) (2 valleys), at a point near k = (0, 0.6, 0) (2 valleys, 0.04 eV higher), at a point near k = (0.2, 0.37, −0.25) (4 valleys, 0.18 eV higher) and at a point near k = (0.85, 0.02, −0.11) (2 valleys, 0.20 eV higher). Here k is in the reciprocal axes of the conventional cell. Near the valence band's top the fit misses one of HSE06's own levels by 35 meV. Valleys with a barrier of under 15 meV between them count as one.", "The highest power factor is sought among the dopings of 10¹⁷ to 10²¹ per cm³ that give the coefficient the carriers' own sign, and leave the Fermi level within 0.5 eV of the gap. At 900 K it is still rising at one of those limits."], "on_the_method": {"known_error": "In our only tests with gaps over 1 eV in r²SCAN, on three oxides and TiCoSb, whose gaps reach 2.2 eV, it fell short of all 14 measured coefficients, typically by a third."}}, "run_times": {"this_property": ["r²SCAN+SOC single point with band energies, 7 runs (20 atoms, 36 k-points): from 14 s (bands at 6 k-points) to 73 s (bands at 92 k-points) on 16 vCPUs (AMD EPYC), summing to 4.3 min.", "Gaussian-process model of a hybrid's correction to the bands, 4 runs: 1 to 3 s each on 4 vCPUs (AMD EPYC), summing to 8 s.", "HSE06+SOC single point with band energies, 3 runs (20 atoms, 12 k-points, light settings): from 3.0 min (bands at 12 k-points) to 6.5 min (bands at 18 k-points) on 16 vCPUs (AMD EPYC), summing to 13 min.", "BoltzTraP2, band interpolation and Boltzmann transport (20 atoms, 15 bands, 289 irreducible k-points): 4 s on 4 vCPUs (AMD EPYC).", "BoltzTraP2, band interpolation and search for valleys (20 atoms, 15 bands, 289 irreducible k-points): 2 s on 4 vCPUs (AMD EPYC).", "Together these used 4.6 vCPU-hours."]}}